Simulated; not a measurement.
{"material": "amorphous SiO₂/largely crystalline HfO₂ with an oxide layer of 75% Ge and 25% Nb", "family": "dipole layers between amorphous silica and largely crystalline hafnia", "design": {"dopant": "Nb", "codopant": "Ge", "share": 75}, "added_cations_1e14_per_cm2": {"Ge": 5.44, "Nb": 1.81}, "method": "Learned potentials made this structure. NEP89 quenched the two films, and PET-MAD relaxed them, and then, with every mass set to 25 u, melted the middle of the stack at 5000 K, held it at 3200 K for 4.5 ps, cooled it to 1400 K in 9 ps and then to 100 K, and relaxed it. r²SCAN at 500 eV (PAW, Γ point, dipole correction) then relaxed it for up to 12 steps, towards 0.12 eV/Å. Atoms tagged 0 stayed where the potentials put them, and those tagged 2 moved as one body. The undoped stacks' and crystalline oxides' values were calculated beforehand in the DFT code, with the same PAW files. A threshold shift is the vacuum step of a blank, which is the same stack with a layer of HfO₂, less this stack's.", "check_against_measurements": "This method missed its check: for six elements, differences between mean shifts were 0.32 V off, where 0.25 was allowed and predicting no change gives 0.44. That supports a large change's direction, and not its size. The other quantities are unchecked. No measured shift was compared for Ge. No measured shift was compared for Nb.", "limits": "There is no silicon channel, gate metal or fixed charge, and the layer was put at the interface by hand. The potentials have no explicit long-range electrostatics. PET-MAD's energies favour large dipoles more than r²SCAN's do, so it probably exaggerates differences between layers. The slab's free faces can set its gap. The melt's height is fixed by an assumed volume for each oxide, which the added thickness mostly repeats.", "note": "This is one small glass. Its step scatters from glass to glass by 0.6 to 1.2 V, depending on the layer, so only the mean of many is a prediction. A state's shares are as the DFT code divides it among the atoms, and another division would give other shares.", "zero_of_the_shifts": "The blank only adds HfO₂ to HfO₂, which should shift nothing, yet its vacuum step lies 0.26 ± 0.05 V from that of the stack with no layer, for an unknown cause. So the zero of these shifts is unsure by about that much, and those from the blank were mostly more negative than the measured ones. This layer's mean shift is negative from the blank and positive from the stack with no layer, so the calculation doesn't show which way it moves a threshold.", "threshold_shift_of_all_cells_V": {"mean": -0.084, "standard_error": 0.078, "cells": 128, "mean_from_the_stack_with_no_layer": 0.18}, "r2SCAN": {"vacuum_step_hafnia_less_silica_eV": -1.486, "slab_gap_eV": 3.768, "highest_filled_state_shares": {"Si": 0.0, "O": 0.96, "Hf": 0.04, "Nb": 0.0, "Ge": 0.0}, "lowest_empty_state_shares": {"Si": 0.01, "O": 0.34, "Hf": 0.02, "Nb": 0.57, "Ge": 0.06}, "threshold_shift_V": -0.915, "largest_force_left_eV_per_angstrom": 0.117, "dopants": {"Ge": {"effective_coordination_number": 4.08, "oxygen_bond_angstrom": 1.755, "share_of_its_oxygens_on_Si": 0.14, "share_of_its_oxygens_on_Hf": 0.73}, "Nb": {"effective_coordination_number": 4.05, "oxygen_bond_angstrom": 1.863, "share_of_its_oxygens_on_Si": 0.11, "share_of_its_oxygens_on_Hf": 0.67}}, "Si_O_Si_bridges": 44, "oxygens_on_one_Si": 8, "O_O_bonds": 0}, "structure_from_the_learned_potentials": {"cell_angstrom": [10.5, 10.5, 29.0], "elements": "Si O O O O O Si Si Si O O Si O O O O Si O Si O O Si Si O O O Si O O Si O O Si Si O Si O Si O O Si Si Si O O O O O Si O O O O O O O O O Si O O O Si O Si O Si O O O Si O Hf Hf Hf O O O O O O O O O O O O Hf Hf Hf O O Hf Hf Hf O Hf Hf O Hf Hf O O O O O Hf O O O Hf Hf O Hf O O O Hf O Hf O O O O O O O O Hf O O O O O O Hf Hf Hf O Hf O O O O O Nb O O O O O Ge O O O O O O Ge Nb O Ge O Ge O Ge O O Ge", "tags": "1110001011101001010110000001010001111000110010010101001010110110100101012222112221122111111211222121212111221111211122122111122222122121222111221111111111111111111111111", "positions_angstrom": [[9.759, 6.143, 10.815], [9.148, 5.163, 9.67], [4.379, 10.073, 9.831], [1.648, 9.165, 5.462], [3.771, 7.743, 5.084], [7.476, 1.032, 5.725], [2.743, 2.649, 11.934], [8.667, 5.42, 8.138], [6.351, 5.246, 14.282], [1.773, 1.446, 11.603], [6.008, 4.06, 10.64], [5.131, 8.196, 5.871], [9.736, 3.13, 13.178], [7.151, 5.95, 8.018], [3.136, 3.356, 7.028], [6.198, 6.727, 10.598], [9.757, 3.975, 6.116], [9.406, 5.62, 12.306], [4.71, 3.02, 7.0], [3.981, 2.505, 10.918], [1.827, 4.014, 11.734], [0.182, 9.459, 6.078], [2.316, 7.725, 5.781], [6.136, 0.165, 7.748], [9.752, 8.157, 5.741], [8.655, 4.036, 7.305], [6.038, 0.501, 6.188], [1.881, 9.504, 10.828], [9.465, 2.635, 5.311], [2.16, 5.127, 10.6], [4.958, 1.707, 6.062], [1.26, 6.576, 5.361], [10.224, 6.617, 5.926], [3.402, 9.02, 10.606], [3.179, 2.802, 13.46], [5.367, 2.657, 10.115], [7.879, 4.721, 14.258], [5.891, 5.716, 7.03], [1.317, 1.88, 8.329], [0.708, 3.971, 6.833], [5.916, 10.412, 9.348], [5.374, 5.455, 11.227], [0.189, 0.71, 8.488], [9.818, 6.382, 7.497], [2.979, 5.819, 14.047], [0.458, 9.828, 7.654], [9.933, 0.17, 5.362], [6.255, 1.282, 10.206], [9.016, 1.282, 6.079], [0.91, 6.218, 10.695], [6.062, 6.858, 5.856], [10.397, 0.426, 10.022], [9.345, 1.273, 7.699], [4.539, 5.926, 7.921], [3.43, 7.686, 9.698], [2.402, 7.455, 7.391], [8.841, 7.506, 10.63], [9.585, 5.311, 5.188], [0.838, 0.175, 11.328], [3.754, 5.48, 10.915], [4.741, 8.423, 7.442], [4.016, 8.527, 12.035], [9.355, 4.616, 13.564], [5.104, 2.772, 8.544], [7.269, 7.944, 10.796], [5.697, 9.625, 5.365], [1.774, 3.389, 7.898], [2.014, 4.403, 9.146], [5.662, 4.224, 6.43], [2.913, 4.75, 16.319], [3.788, 7.325, 8.198], [6.891, 9.184, 9.816], [4.407, 4.406, 23.476], [7.907, 9.659, 23.494], [6.156, 1.742, 22.379], [7.907, 0.627, 22.102], [2.634, 6.649, 20.144], [5.979, 1.859, 20.272], [6.158, 8.364, 23.863], [4.408, 3.153, 21.891], [7.91, 8.408, 21.909], [6.279, 6.711, 15.119], [0.979, 8.538, 18.73], [6.154, 5.554, 23.908], [6.153, 0.308, 23.915], [6.633, 9.795, 19.966], [5.146, 5.747, 17.382], [2.217, 4.142, 14.555], [5.079, 0.056, 18.956], [2.773, 8.983, 17.776], [4.354, 1.939, 18.372], [4.407, 0.626, 22.094], [4.007, 6.402, 15.72], [0.724, 6.469, 19.267], [4.406, 9.66, 23.491], [0.906, 0.627, 22.095], [0.906, 4.408, 23.481], [7.811, 8.119, 19.677], [4.409, 8.406, 21.907], [4.662, 3.701, 17.06], [7.905, 4.406, 23.479], [7.162, 9.282, 15.296], [2.656, 0.31, 23.912], [7.629, 7.752, 17.712], [3.374, 2.307, 16.067], [7.81, 0.772, 13.113], [2.658, 6.996, 22.388], [9.653, 3.114, 23.854], [9.554, 7.137, 20.207], [0.203, 4.656, 19.724], [4.43, 6.349, 19.166], [0.673, 10.08, 19.908], [9.66, 8.366, 23.864], [7.992, 0.946, 19.676], [9.891, 1.507, 20.383], [6.102, 7.008, 20.12], [7.907, 5.882, 22.096], [9.656, 1.745, 22.383], [5.182, 4.495, 15.1], [9.658, 6.997, 22.389], [2.658, 5.555, 23.909], [4.395, 4.328, 19.234], [0.122, 6.116, 17.396], [8.843, 2.271, 18.353], [2.654, 2.267, 20.317], [2.658, 3.115, 23.847], [0.902, 3.154, 21.897], [9.658, 0.31, 23.916], [2.657, 1.743, 22.377], [7.906, 3.154, 21.894], [1.421, 3.219, 17.763], [9.656, 5.555, 23.909], [0.908, 5.879, 22.095], [8.362, 1.787, 15.49], [0.907, 8.405, 21.907], [0.747, 2.85, 19.615], [0.906, 9.661, 23.49], [6.157, 6.997, 22.387], [6.155, 3.112, 23.848], [9.628, 1.306, 14.026], [2.088, 10.201, 16.314], [0.107, 5.102, 14.65], [4.408, 5.879, 22.09], [2.657, 8.367, 23.861], [6.559, 3.332, 17.044], [1.75, 1.748, 16.706], [5.022, 10.46, 13.58], [4.0, 8.312, 15.054], [3.097, 9.989, 19.491], [10.094, 10.159, 15.21], [0.806, 2.208, 15.179], [4.36, 2.769, 20.009], [2.126, 9.827, 13.633], [8.954, 7.184, 15.222], [9.177, 9.766, 19.581], [5.77, 5.498, 12.799], [6.905, 0.698, 17.898], [4.773, 9.167, 17.677], [10.471, 6.544, 15.766], [6.803, 9.887, 13.565], [10.356, 0.041, 12.574], [1.104, 9.434, 14.997], [1.225, 7.717, 15.374], [7.71, 2.064, 17.028], [7.09, 8.504, 12.337], [3.754, 9.212, 13.62], [1.012, 0.858, 18.472], [3.09, 7.052, 17.6], [7.488, 7.712, 16.007]]}, "structure_after_r2SCAN": {"cell_angstrom": [10.5, 10.5, 29.0], "elements": "Si O O O O O Si Si Si O O Si O O O O Si O Si O O Si Si O O O Si O O Si O O Si Si O Si O Si O O Si Si Si O O O O O Si O O O O O O O O O Si O O O Si O Si O Si O O O Si O Hf Hf Hf O O O O O O O O O O O O Hf Hf Hf O O Hf Hf Hf O Hf Hf O Hf Hf O O O O O Hf O O O Hf Hf O Hf O O O Hf O Hf O O O O O O O O Hf O O O O O O Hf Hf Hf O Hf O O O O O Nb O O O O O Ge O O O O O O Ge Nb O Ge O Ge O Ge O O Ge", "tags": "1110001011101001010110000001010001111000110010010101001010110110100101012222112221122111111211222121212111221111211122122111122222122121222111221111111111111111111111111", "positions_angstrom": [[9.764, 6.074, 10.847], [9.155, 5.147, 9.663], [4.43, 10.022, 9.883], [1.648, 9.165, 5.462], [3.771, 7.743, 5.084], [7.476, 1.032, 5.725], [2.786, 2.562, 11.918], [8.667, 5.42, 8.138], [6.336, 5.003, 14.283], [1.85, 1.377, 11.463], [6.066, 4.051, 10.605], [5.131, 8.196, 5.871], [9.832, 2.976, 13.217], [7.151, 5.95, 8.018], [3.136, 3.356, 7.028], [6.212, 6.698, 10.654], [9.757, 3.975, 6.116], [9.407, 5.466, 12.306], [4.71, 3.02, 7.0], [4.084, 2.486, 10.98], [1.884, 3.938, 11.742], [0.182, 9.459, 6.078], [2.316, 7.725, 5.781], [6.136, 0.165, 7.748], [9.752, 8.157, 5.741], [8.655, 4.036, 7.305], [6.038, 0.501, 6.188], [1.908, 9.437, 10.836], [9.465, 2.635, 5.311], [2.178, 5.075, 10.623], [4.958, 1.707, 6.062], [1.26, 6.576, 5.361], [10.224, 6.617, 5.926], [3.434, 8.963, 10.636], [3.099, 2.599, 13.483], [5.425, 2.639, 10.104], [7.868, 4.501, 14.21], [5.891, 5.716, 7.03], [1.317, 1.88, 8.329], [0.708, 3.971, 6.833], [5.954, 10.378, 9.355], [5.392, 5.406, 11.239], [0.189, 0.71, 8.488], [9.818, 6.382, 7.497], [2.89, 5.576, 14.119], [0.458, 9.828, 7.654], [9.933, 0.17, 5.362], [6.307, 1.263, 10.181], [9.016, 1.282, 6.079], [0.916, 6.148, 10.751], [6.062, 6.858, 5.856], [10.402, 0.377, 10.011], [9.345, 1.273, 7.699], [4.539, 5.926, 7.921], [3.445, 7.65, 9.702], [2.402, 7.455, 7.391], [8.853, 7.449, 10.716], [9.585, 5.311, 5.188], [0.87, 0.126, 11.294], [3.774, 5.438, 10.92], [4.741, 8.423, 7.442], [4.039, 8.402, 12.042], [9.357, 4.451, 13.554], [5.104, 2.772, 8.544], [7.283, 7.914, 10.844], [5.697, 9.625, 5.365], [1.774, 3.389, 7.898], [2.017, 4.38, 9.161], [5.662, 4.224, 6.43], [2.909, 4.288, 16.275], [3.788, 7.325, 8.198], [6.929, 9.142, 9.833], [4.345, 3.823, 23.54], [7.845, 9.076, 23.558], [6.095, 1.159, 22.443], [7.845, 0.044, 22.166], [2.564, 6.09, 20.207], [5.917, 1.314, 20.333], [6.097, 7.782, 23.927], [4.346, 2.57, 21.955], [7.849, 7.825, 21.973], [6.249, 6.424, 15.192], [0.986, 8.05, 18.76], [6.093, 4.971, 23.972], [6.092, -0.275, 23.979], [6.583, 9.286, 19.929], [5.108, 5.257, 17.469], [2.066, 3.905, 14.534], [5.082, -0.407, 18.846], [2.753, 8.54, 17.685], [4.345, 1.482, 18.4], [4.345, 0.043, 22.158], [4.014, 5.992, 15.763], [0.663, 5.987, 19.342], [4.345, 9.078, 23.555], [0.845, 0.044, 22.159], [0.845, 3.825, 23.545], [7.744, 7.608, 19.753], [4.347, 7.823, 21.971], [4.644, 3.252, 17.113], [7.844, 3.823, 23.543], [7.145, 9.026, 15.398], [2.595, -0.272, 23.976], [7.536, 7.339, 17.779], [3.483, 1.78, 16.103], [7.756, 0.664, 13.347], [2.597, 6.413, 22.452], [9.592, 2.531, 23.918], [9.491, 6.614, 20.267], [0.158, 4.153, 19.745], [4.374, 5.819, 19.255], [0.6, 9.592, 19.9], [9.598, 7.784, 23.928], [7.953, 0.45, 19.748], [9.858, 0.935, 20.46], [6.055, 6.47, 20.193], [7.846, 5.299, 22.16], [9.594, 1.162, 22.447], [5.216, 4.189, 15.096], [9.597, 6.414, 22.453], [2.597, 4.972, 23.973], [4.344, 3.811, 19.323], [0.074, 5.642, 17.451], [8.849, 1.93, 18.564], [2.607, 1.678, 20.384], [2.596, 2.532, 23.911], [0.84, 2.571, 21.961], [9.596, -0.273, 23.98], [2.595, 1.16, 22.441], [7.845, 2.572, 21.958], [1.665, 2.759, 17.971], [9.595, 4.972, 23.973], [0.847, 5.296, 22.159], [8.566, 1.645, 15.674], [0.846, 7.822, 21.971], [0.679, 2.34, 19.683], [0.845, 9.078, 23.554], [6.096, 6.414, 22.451], [6.094, 2.53, 23.912], [9.664, 1.151, 14.093], [2.026, 9.883, 16.315], [0.057, 4.94, 14.671], [4.346, 5.296, 22.154], [2.595, 7.784, 23.925], [6.54, 2.925, 17.113], [1.841, 1.387, 16.756], [4.945, 10.178, 13.771], [3.919, 7.908, 15.07], [3.175, 9.476, 19.4], [10.018, 9.873, 15.119], [0.858, 1.974, 15.274], [4.299, 2.225, 20.068], [2.044, 9.398, 13.633], [8.926, 6.961, 15.319], [9.122, 9.248, 19.604], [5.739, 5.376, 12.827], [6.994, 0.32, 17.926], [4.726, 8.892, 17.421], [10.406, 6.278, 15.896], [6.759, 9.736, 13.717], [10.418, 0.033, 12.562], [1.029, 9.132, 15.022], [1.163, 7.488, 15.666], [7.791, 1.762, 17.173], [7.086, 8.47, 12.384], [3.709, 8.888, 13.686], [0.946, 0.403, 18.496], [3.146, 6.625, 17.65], [7.428, 7.438, 16.08]]}, "run_times": ["melt and quench of 2 cells with the learned potential PET-MAD, 64 runs (169 atoms): 3,325 to 6,371 s each on 4 vCPUs (AMD EPYC, Intel Xeon).", "r²SCAN relaxation, 128 runs (169 atoms): 109 to 1,990 s each on 16 vCPUs (AMD EPYC, Intel Xeon).", "HSE06 single point, 4 runs (169 atoms): 419 to 728 s each on 16 vCPUs (AMD EPYC, Intel Xeon)."]}